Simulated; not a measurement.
{"formula": "Y3Pt4Ge6", "space_group": "P2_1/m", "property": "pair of antisites", "of": {"defect": "Ge and Pt on each other's sites", "charge": 0}, "method": {"name": "r²SCAN supercell, relaxed in a fixed cell", "program": "dft", "known_error": "It wasn't checked against measurement; in our tests larger cells changed it by up to 0.52 eV, and may change it by more where the two atoms aren't neighbours or leave their sites."}, "notes": ["Two nearby atoms of unlike elements, from among Ge, Pt and Y, were exchanged in a supercell of 78 atoms that repeats every 9.7 Å, and all atoms were relaxed in the fixed cell.", "An element's sites are numbered in the order in which the structure lists them.", "The values leave out spin–orbit coupling."], "structure": {"cell": {"a": 8.725, "b": 4.323, "c": 13.298, "beta": 99.53}, "sites": [["Y", "2e", 0.066, 0.25, 0.3136], ["Y", "2e", 0.5895, 0.25, 0.3114], ["Y", "2e", 0.7657, 0.25, 0.0621], ["Pt", "2e", 0.1508, 0.25, 0.5901], ["Pt", "2e", 0.4684, 0.25, 0.8753], ["Pt", "2e", 0.6459, 0.25, 0.5987], ["Pt", "2e", 0.9681, 0.25, 0.8747], ["Ge", "2e", 0.1188, 0.25, 0.0655], ["Ge", "2e", 0.1939, 0.25, 0.7772], ["Ge", "2e", 0.3767, 0.25, 0.4988], ["Ge", "2e", 0.4139, 0.25, 0.0658], ["Ge", "2e", 0.6948, 0.25, 0.782], ["Ge", "2e", 0.8736, 0.25, 0.5059]], "relaxed_in": "r²SCAN", "starting_structure": "a calculated one from the Materials Project"}, "values": {"energy_to_exchange_two_nearby_atoms_eV": 1.02}, "ground_state": {"method": "r²SCAN", "program": "dft", "energy_above_hull_meV_per_atom": 0, "magnetic_order": "none"}, "notes_on_the_results": {"notes": ["The cheapest pair that stays exchanged is Ge3–Pt3 (2.50 Å), whose exchange takes 1.02 eV.", "The mean distance to the atoms that were nearest to each site goes from 2.50 to 2.74 Å with Pt on Ge3's site (3 Pt and 1 Ge, which end at 2.41 to 2.89 Å) and from 2.49 to 2.60 Å with Ge on Pt3's site (1 Pt and 4 Ge, which end at 2.40 to 3.00 Å). Those atoms are each site's nearest before the swap, and needn't be so afterwards. The distances that shorten by 0.4 Å or more, to under 3.6 Å, are 1 Ge–Pt from 3.05 to 2.50 Å and 2 Ge–Ge from 3.21 to 2.76 Å.", "The swap is set against the supercell relaxed without it, which lies 0.10 eV under the undistorted crystal. A learned potential (PET-OMat) gave DFT its first guesses, and found no other low minimum by pushing the atoms around this pair, leaving aside any in which it goes back. Also relaxed: Ge3–Pt1 (2.48 Å), 0.12 eV higher; Ge5–Pt3 (2.40 Å), 0.16 eV higher; Ge3–Pt3 (2.51 Å) from its first guess, 0.18 eV higher; Ge3–Pt3 (2.51 Å) from a pushed guess, 0.21 eV higher; Ge6–Pt3 (2.51 Å), 0.30 eV higher; Ge1–Pt4 (2.47 Å), 0.32 eV higher; Ge4–Pt2 (2.46 Å), 0.33 eV higher; Ge6–Pt1 (2.49 Å), 0.43 eV higher; Ge5–Pt4 (2.50 Å), 0.75 eV higher; Ge1–Pt3 (5.08 Å), 0.79 eV higher; Ge5–Pt2 (2.50 Å), 0.79 eV higher; Ge4–Pt1 (5.86 Å), 0.80 eV higher; and 30 more. Part of that comparison is only on the relaxation's coarser k-points. Pt1–Y2 (3.25 Å), Pt3–Y2 (3.34 Å), Pt3–Y1 (3.37 Å), Pt3–Y2 (3.77 Å), Pt1–Y1 (3.63 Å), Pt2–Y2 (3.27 Å), Pt4–Y1 (3.28 Å), Pt4–Y3 (3.28 Å), Pt2–Y3 (3.28 Å), Ge4–Y2 (3.37 Å), Ge1–Y1 (3.41 Å), Ge5–Y1 (3.39 Å), Ge5–Y2 (3.37 Å), Ge2–Y3 (3.02 Å), Ge2–Y2 (3.22 Å), Ge2–Y1 (3.22 Å), another Ge5–Y1 (3.39 Å) and another Ge2–Y2 (3.22 Å) don't count, since on relaxing one of the two atoms goes back to its own site. Further pairs were relaxed only with that potential, which puts Ge3–Y2 (3.35 Å), Ge3–Y1 (3.35 Å), Ge5–Pt1 (5.07 Å) and 45 more higher, though it can misrank them, but can't rule out Pt3–Y2 (5.74 Å)."]}, "run_times": {"this_property": ["The learned potential PET-OMat, relaxations of a supercell with an antisite pair, 2 runs (78 atoms): 1.9 min (28 defect positions) and 4.1 min (81 defect positions) on 16 vCPUs.", "r²SCAN relaxation in a fixed cell, 60 runs (78 atoms, 12 k-points): from 2.1 min (6 steps) to 13 min (22 steps) on 16 vCPUs (Intel Xeon), summing to 5.4 h.", "r²SCAN single point, 124 runs: from 1.8 min (78 atoms, 12 k-points, spin-polarised) to 19 min (78 atoms, 120 k-points) on 16 vCPUs (Intel Xeon), summing to 8.1 h.", "r²SCAN single point (26 atoms, 36 k-points): 30 s on 4 vCPUs (Intel Xeon).", "Together these used 218 vCPU-hours.", "Its runs, timed or not, include those on the perfect crystal."]}}